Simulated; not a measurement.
{"property": "charge levels of a point defect", "host": "monoclinic ZrO₂", "formula": "ZrO2", "space_group": "P2_1/c", "defect": "Ge on a site of Zr", "symbol": "Ge_Zr", "method": "The defects' values and the gaps are calculated by DFT, and not measured. The main ones are the hybrid HSE06's, with PBE0's and r²SCAN's beside them where those were obtained. The program is the DFT code, a plane-wave PAW code, at 420 eV, with one mean-value k-point in each supercell. In every functional the cell is held at r²SCAN's lattice, and the host's sites and the distances between them are r²SCAN's. At each charge r²SCAN relaxed many starts in the small cell (sites, bonds made or broken, spins and random moves), and the best of those in the main cell. HSE06 then relaxed the best few at the charges that might be stable, with further starts where a carrier might settle on one atom. PBE0, whose gap is wider, relaxed HSE06's lowest states again. Charged cells have Kumagai and Oba's correction (Phys. Rev. B 89, 195205), by our own code, with the static permittivity. Band edges are the perfect crystal's in the same functional, a hybrid's from a coarse mesh plus r²SCAN's change to a fine one, and they aren't shifted to the measured gap. As a check of the size, r²SCAN's lowest structures were relaxed again in the large cell. There is no spin–orbit coupling, dispersion term or vibrational energy. Each run's spin is collinear and fixed. Open shells with no net spin were tried only on dangling bonds in a covalent crystal, or where some moments had turned over by themselves. Holes on separate anions were mostly tried only with parallel spins, so their net spin is undecided.", "known_error": "Against 60 measured levels of pairs, most of them in Si and none a deep one in an oxide, this method's HSE06 missed by 0.09 eV on average and by at most 0.42, so close levels or spins may be in the wrong order, and 14 of the 60 came out metastable or at or beyond a band's edge. Against 18 measured binding energies HSE06 missed by 0.21 eV on average and by at most 0.74, nearly always binding too strongly. Other functionals' values weren't checked against measurements. Levels in wide-gap oxides and nitrides are probably less sure, since they move with the share of exact exchange. The large cell moved about 95% of r²SCAN's levels and bindings by 0.09 eV or less, though it tends to move a layered host's further. Searching 61 defects again, with three times the random moves, found a lower state in HSE06 for 5 of them, by 0.2 to 0.5 eV, and at 7 of 183 stable charges.", "definitions": "Each charge has the lowest sites, shape and spin that were found for it, so a level may join states on unlike sites. Levels are thermodynamic. Stable charges, structures and unlabelled values are HSE06's. A level at or just beyond an edge is of a localised state, and may lie inside the real gap, above all where HSE06's is too narrow. Another functional's values are for the same charges, from its own valence band, and may lie outside its own gap. They're left out where no such state was obtained in it, or its lowest isn't counted. A state isn't counted if a carrier has over 30% of its weight spread on the far half of the atoms, so shallow, hydrogen-like levels are missing, and such a donor or acceptor shows as charged across the gap. Nor is one in which the host breaks down at an extreme charge, by joining its anions with more holes than the parts bring or by further atoms leaving their sites, though most that have a milder charge's shape do count, as do most pairs with v_O at +2. Such states weren't searched in full. A state's energy is its cell's less the perfect cell's, with its electrons exchanged at the valence band's top and no reservoir for its atoms. Its nearest atoms are in Å from its middle. An atom's moment is the spin in its share of the cell, which can be a neighbour's dangling bond's. A small v is a vacancy.", "band_gap_eV": {"HSE06": 5.21, "PBE0": 5.97, "r2SCAN": 4.16}, "stable_charges_in_HSE06": [1, 0, -2], "charge_transition_levels": [{"transition": "(+1/0)", "above_valence_band_eV": {"HSE06": 0.58, "PBE0": 0.96, "r2SCAN": 0.04, "r2SCAN_in_the_large_cell": 0.03}, "below_conduction_band_in_HSE06_eV": 4.63}, {"transition": "(0/-2)", "above_valence_band_eV": {"HSE06": 3.71, "PBE0": 4.09, "r2SCAN": 3.04, "r2SCAN_in_the_large_cell": 3.05}, "below_conduction_band_in_HSE06_eV": 1.5}], "levels_of_metastable_charges_between": [{"transition": "(0/-1)", "above_valence_band_eV": {"HSE06": 3.96, "PBE0": 4.35, "r2SCAN": 3.24, "r2SCAN_in_the_large_cell": 3.25}, "below_conduction_band_in_HSE06_eV": 1.25}, {"transition": "(-1/-2)", "above_valence_band_eV": {"HSE06": 3.46, "PBE0": 3.84, "r2SCAN": 2.84, "r2SCAN_in_the_large_cell": 2.84}, "below_conduction_band_in_HSE06_eV": 1.75}], "states": [{"method": "HSE06", "charge": 1, "stable_for_fermi_levels_eV": [0.0, 0.58], "net_spin_μB": 1, "structure": "One Ge lies on a 7-fold site of Zr, with 6 O at 1.86 to 2.17 Å. Its largest moments, in μB, are 0.76 on O and 0.10 on O.", "energy_eV": {"HSE06": -103.354}, "of_which_Kumagai_Oba_correction_eV": -0.021, "nearest_atoms": ["Ge 0.00 0.00 0.00", "O 1.52 1.05 0.13", "O 0.85 -1.40 -0.94", "O 0.64 -0.68 1.66", "O -0.83 0.98 -1.43", "O -1.53 -1.08 0.59", "O -1.16 1.50 1.05", "O -1.51 -1.30 -2.07"], "next_state_found": {"method": "HSE06", "higher_by_eV": {"HSE06": 0.05}, "net_spin_μB": 1, "structure": "One Ge lies 0.40 Å from a 7-fold site of Zr, with 6 O at 1.84 to 2.09 Å. Its largest moments, in μB, are 0.89 on O."}}, {"method": "HSE06", "charge": 0, "stable_for_fermi_levels_eV": [0.58, 3.71], "net_spin_μB": 0, "structure": "One Ge lies on a 7-fold site of Zr, with 6 O at 1.86 to 2.27 Å.", "energy_eV": {"HSE06": -102.773}, "of_which_Kumagai_Oba_correction_eV": 0, "nearest_atoms": ["Ge 0.00 0.00 0.00", "O 1.51 1.08 0.18", "O 0.90 -1.39 -0.87", "O -0.80 1.11 -1.35", "O 0.63 -0.66 1.70", "O -1.54 -1.03 0.65", "O -1.22 1.55 1.13", "O -1.46 -1.33 -2.05"]}, {"method": "HSE06", "charge": -1, "stable_for_fermi_levels_eV": null, "net_spin_μB": 1, "structure": "One Ge lies 0.40 Å from a 7-fold site of Zr, with 3 O at 1.84 to 1.87 Å. Its largest moments, in μB, are 0.48 on Ge.", "energy_eV": {"HSE06": -98.818}, "of_which_Kumagai_Oba_correction_eV": 0.159}, {"method": "HSE06", "charge": -2, "stable_for_fermi_levels_eV": [3.71, 5.21], "net_spin_μB": 0, "structure": "One Ge lies 0.31 Å from a 7-fold site of Zr, with 3 O at 1.95 to 2.02 Å.", "energy_eV": {"HSE06": -95.357}, "of_which_Kumagai_Oba_correction_eV": 0.466, "nearest_atoms": ["Ge 0.00 0.00 0.00", "O 1.60 1.09 0.23", "O 0.94 -1.51 -0.83", "O 0.52 -0.68 1.83", "O -2.05 -1.22 1.08", "O -1.09 1.70 -1.67", "O -1.57 1.76 1.23", "O -1.56 -1.15 -1.90"]}], "search": {"charges_tried": [-4, -3, -2, -1, 0, 1], "r2SCAN_relaxations_in_the_small_cell": 312, "r2SCAN_relaxations_in_the_main_cell": 20, "HSE06_relaxations": 10}, "host_crystal": {"lattice": "relaxed in r²SCAN", "primitive_cell_Å": ["5.1540 0.0000 -0.0098", "0.0000 5.2256 0.0000", "-0.8618 0.0000 5.2606"], "atoms_Å": ["Zr 0.9036 0.2201 1.5249", "Zr 3.3885 5.0055 3.7259", "Zr 3.8195 2.8328 1.0956", "Zr 0.4727 2.3927 4.1552", "O -0.1904 3.8812 2.7459", "O 4.4826 1.3444 2.5049", "O 4.0516 1.2684 5.1352", "O 0.2405 3.9572 0.1156", "O 1.6574 0.8734 3.4432", "O 2.6348 4.3522 1.8076", "O 2.2039 3.4861 4.4379", "O 2.0883 1.7394 0.8129"], "static_permittivity_in_r2SCAN_xx_yy_zz": [22.5, 21.0, 16.8], "supercells": {"small": {"atoms": 72, "nearest_image_Å": 9.6}, "main": {"atoms": 144, "nearest_image_Å": 12.5, "matrix": [[-1, -2, -1], [1, -2, 1], [-2, 1, 1]], "k_point": [0.23, -0.23, 0.208]}, "large": {"atoms": 288, "nearest_image_Å": 16}}}, "notes_on_the_results": {"notes_with_values_in_HSE06_unless_they_name_another_method": ["In HSE06 the host traps a hole by itself, 0.17 eV from the band's edge, so a further one that a defect holds no more than 0.05 eV deeper isn't counted."]}, "run_times": ["search of many r²SCAN relaxations, four at a time, in the small cell, 6 runs (72 atoms): 452 to 1,281 s each on 16 vCPUs (AMD EPYC).", "r²SCAN relaxation, in the main cell, 21 runs: 39 to 255 s each on 8 vCPUs (AMD EPYC).", "HSE06 band edges, in the primitive cell (12 atoms): 15 s on 32 vCPUs (AMD EPYC).", "r²SCAN band edges, in the primitive cell, 2 runs (12 atoms): 4 to 33 s each on 32 vCPUs (AMD EPYC).", "HSE06 relaxation, in the main cell, 11 runs: 6 to 20 s each on one H100.", "r²SCAN relaxation, in the large cell, 5 runs: 4 to 9 s each on one H100.", "PBE0 relaxation, in the main cell, 5 runs: 6 to 9 s each on one H100.", "PBE0 band edges, in the primitive cell (12 atoms): 13 s on 32 vCPUs (AMD EPYC)."]}